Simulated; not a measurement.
{"formula": "Mn3O4", "space_group": "I4_1/amd", "property": "the elastic constants, and the bulk, shear and Young's moduli", "method": {"name": "small strains, starting from the crystal as relaxed in optB88-vdW", "program": "VASP 6.6.1", "run_in": "optB88-vdW", "as_run": ["VASP strained the relaxed crystal, in optB88-vdW."], "by_quantity": ["bulk modulus: optB88-vdW, Hill's mean"], "in_general": "The cell is strained slightly along each independent direction, its atoms are relaxed, and the elastic constants are read from the stresses, in the ground state's own method and magnetic order. The moduli are Hill's means for a dense polycrystal at 0 K. They say how a perfect crystal gives at first, and nothing of when it yields or breaks. Our DFT code, VASP or ABINIT gives the forces and stresses, and our own scripts fit the constants to them. Outside our DFT code they also relax the atoms, and they correct VASP's stress for its cutoff."}, "notes": ["VASP strained the relaxed crystal, in optB88-vdW."], "structure": {"origin_choice": 2, "cell": {"a": 5.752, "c": 9.41}, "sites": [["Mn", "4a", 0, 0.75, 0.125], ["Mn", "8d", 0, 0, 0.5], ["O", "16h", 0, 0.0253, 0.2557]], "relaxed_in": "optB88-vdW", "starting_structure": "a measured one from the Crystallography Open Database"}, "values": {"bulk_modulus_in_GPa": 130, "shear_modulus_in_GPa": 43, "Young's_modulus_in_GPa": 116}, "notes_on_the_results": {"notes": ["Elastic constants in GPa (atoms relaxed under strains of about 1%, x along a and y in the plane of a and b, averaged over magnetic domains): C₁₁ = 243, C₁₂ = 92.8, C₁₃ = 97.3, C₃₃ = 147, C₄₄ = 43.7, C₆₆ = 25.7.", "A polycrystal, by Hill's mean: bulk modulus 130 GPa, shear modulus 42.8 GPa, Young's modulus 116 GPa, Poisson's ratio 0.35."]}, "run_times": {"this_calculation": ["The learned potential PET-OMat, finite-difference Hessian to precondition DFT's relaxation, 7 runs (14 atoms): 9 to 16 s each on 4 vCPUs (Intel Xeon), summing to 81 s.", "VASP, optB88-vdW relaxation in a fixed cell for the elastic constants, 7 runs (14 atoms, 7×7×7 k-mesh, spin-polarised): from 11 min (2 steps) to 33 min (4 steps) on 16 vCPUs, summing to 3.1 h.", "Together these used 49 vCPU-hours."]}}